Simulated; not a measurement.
{"fragment": "COOH", "formula": "CHO2", "face": "Ti₅Si₃(0001)", "about": "Part of a network of reactions for the thermal atomic layer deposition of Ti5Si3 on itself. The slab was cut from the crystal at rev-vdW-DF2's lattice (a = 7.444, c = 5.105 Å), and is 7.7 Å thick, with its lowest 53% of atoms held and Si and Ti outermost. In rev-vdW-DF2 it had the lowest surface energy of 13 endings of 3 low-index faces that aren't polar, each in its smallest cell, at chemical potentials midway between those of the film's equilibria with its two neighbouring solids. It's a magnet in rev-vdW-DF2, with up to 0.3 μB on an atom, and the learned potentials that proposed its structures take no spin. In rev-vdW-DF2's tests of this slab with Cl, CO and an adatom, a finer k-mesh than the energies' moved an energy of adsorption by up to 0.005 eV (0.2%), and more held layers by 0.08 eV (3.8%), where the percentages are of those energies' mean size. The moments lie in the slab's held underside, and the calculated crystal has none. They vary by a few μB a cell with the method and the k-mesh, at little cost in energy. r²SCAN+rVV10 would make the clean slab a stronger magnet, and 10 meV an atom lower than without spin, but that state isn't used.", "method": "Plane-wave PAW DFT. rev-vdW-DF2 made the structures and vibrations, from starts that learned potentials proposed, and r²SCAN+rVV10, optB88-vdW and RPBE are single points on those structures. optB88-vdW is close kin to rev-vdW-DF2, so their agreement shows little, and RPBE has no dispersion, so it binds large fragments too weakly. A star marks what is adsorbed. Each fragment is alone in its cell on a clean face, where a film that grows is crowded and rough. Energies are electronic, with no zero-point energy unless they say so. The slab is Ti54Si36, with its lowest 48 atoms held, in a cell of 1.44 nm² by 25 Å, with a dipole correction. Its k-mesh is 2×2 shifted for structures and 3×3 shifted for energies, which are extrapolated from a Gaussian smearing of 0.2 eV. Each energy had a search for lower electronic states. rev-vdW-DF2's also tested for a magnet, and the other methods have spin only where it found one. Free molecules and solids were relaxed in rev-vdW-DF2 too, in cells and meshes of their own, and each method has one cutoff for them and the slab. Atoms count as bonded within 1.22 times the sum of their covalent radii plus 0.1 Å, and hollows of different stacking aren't told apart. Wavenumbers are with the slab held still, so by the reduced mass the stretch of a bond to one of its atoms is too low, by up to about half where that atom is much the lighter.", "search": "The learned potential PET-MAD relaxed 112 starts, which were made by docking it at random sites. It then tried 64 changes to the lowest. Another learned potential relaxed 144 more starts. DFT relaxed 5 of the proposed structures.", "known_errors": ["Against 9 binding energies of H, O and small molecules on Ru, Rh and Ir, derived from measurements, the mean absolute error was 0.33 eV (29% of the mean size) in rev-vdW-DF2, 0.49 (43%) in r²SCAN+rVV10, 0.33 (29%) in optB88-vdW and 0.29 (25%) in RPBE. In rev-vdW-DF2, all of them were too strong. RPBE's error is mostly that of NH₃ and two alkanes, which it binds too weakly or not at all. In rev-vdW-DF2, 7 differences between them of over 0.2 eV (0.61 on average) were 25% off, and 100% had the right sign. So rev-vdW-DF2 missed our pass mark (0.2 eV and 25%, with differences under 50% off and 85% right in sign). Trends between faces are barely tested. No measured case had a halogen, a precursor or a large ligand, or was on Mo or a compound.", "A random 75 early fragments were searched again, about three times as hard and from another seed. In rev-vdW-DF2 that found a state over 0.1 eV lower (3% of a mean formation energy) in 6 of them, by at most 0.8 eV. The larger ones among them had had about 50 to 65 starts on PET-MAD, where later ones have 112."], "first_starts_that_became_something_else_on_PET-MAD": {"CO* + OH*": 13, "COH* + O*": 3}, "formation_energy_eV": {"reaction": "2 H2O(g) + CH4(g) → COOH* + 3.5 H2(g)", "rev-vdW-DF2": -0.01, "r²SCAN+rVV10": 0.18, "optB88-vdW": -0.03, "RPBE": 1.18, "range": "1.21 eV, 346% of their mean size (0.21 eV without RPBE)", "signs": "too near zero to tell"}, "in_rev-vdW-DF2": {"bonded": "O to 3 Ti; C to 1 Si and 2 Ti", "bonds_to_the_slab_Å": {"O1–Ti(s)": [2.05, 2.14, 2.14], "C2–Si(s)": [1.96], "C2–Ti(s)": [2.25, 2.25]}, "own_bonds_Å": {"O1–C2": 1.38, "C2–O3": 1.38, "O3–H4": 0.98}, "bader_charge_e": -1.5, "bader_charges_e": {"O1": -1.22, "C2": 0.19, "O3": -1.05, "H4": 0.57}, "work_function_eV": {"clean": 4.54, "with_it": 4.4}, "d_band_centre_of_the_bonded_atoms_when_clean_eV": 0.95, "moment_of_the_cell_μB": {"clean": 2.07, "with_it": 1.09}, "largest_move_of_a_slab_atom_Å": 0.25, "wavenumbers_cm-1": "107 175 255 301 324 328 370 618 955 1133 1250 3639", "poses_and_their_eV_above_it_on_the_structures_mesh": [["O to 3 Ti; C to 1 Si and 2 Ti", 0.0], ["O to 1 Ti (×2); C to 3 Ti", 0.05], ["O to 2 Ti; C to 1 Ti", 0.12], ["O to 2 Ti; C to 3 Ti; O to 1 Ti", 0.23]], "structure_Å": "O1 0.00 0.00 0.91; C2 1.15 -0.66 1.26; O3 1.27 -0.73 2.63; H4 2.10 -1.21 2.83; Ti(s) -0.12 -1.83 -0.18; Ti(s) -1.48 0.86 -0.22; Ti(s) 1.53 1.02 -0.18; Si(s) 2.41 -1.39 -0.05"}, "doubts": ["Some of these results are doubtful; see the notes after them."], "notes_on_the_results": {"doubts": ["It has no spin in r²SCAN+rVV10, which would make the slab a stronger magnet. Its energy includes rev-vdW-DF2's change with spin less the clean slab's, of -0.01 eV.", "It had the program's warning on its electronic state: unconfirmed state."]}, "run_times": ["a search for a fragment's poses with the learned potential PET-MAD (94 atoms): 915 s on 16 vCPUs (Intel Xeon).", "relaxations with a learned potential, and not DFT (94 atoms): 42 s on one shared H100.", "rev-vdW-DF2 relaxation of a slab, 6 runs (90 to 94 atoms): 360 to 2,627 s each on 16 vCPUs (AMD EPYC, Intel Xeon).", "rev-vdW-DF2 single point on a slab, with a search for lower electronic states, 6 runs (90 to 94 atoms): 38 to 9,352 s each on 16 vCPUs (AMD EPYC, Intel Xeon).", "r²SCAN+rVV10 single point on a slab, with a search for lower electronic states, 2 runs (90 to 94 atoms): 205 to 334 s each on 16 vCPUs (AMD EPYC, Intel Xeon).", "optB88-vdW single point on a slab, with a search for lower electronic states, 2 runs (90 to 94 atoms): 889 to 1,526 s each on 16 vCPUs (AMD EPYC, Intel Xeon).", "RPBE single point on a slab, with a search for lower electronic states, 2 runs (90 to 94 atoms): 1,175 to 2,292 s each on 16 vCPUs (AMD EPYC, Intel Xeon).", "rev-vdW-DF2 force constants of an adsorbate by finite differences in the DFT code (94 atoms): 1,876 s on 16 vCPUs (AMD EPYC)."]}